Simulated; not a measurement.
{"formula": "NpBr4F", "space_group": "I4/m", "property": "effective masses", "method": {"name": "r²SCAN+rVV10 without spin–orbit coupling or phonons, as the bare bands' conductivity masses, averaged over each edge's carriers at 300 K", "program": "The DFT code and BoltzTraP2 26.3.1"}, "notes": ["A carrier's mass is the harmonic mean over directions.", "The distance to the next band is the least at one k-point, among the states within 0.1 eV of the edge.", "The masses are averaged over magnetic domains.", "A density-of-states mass is that of one band with both spins which would hold as many carriers.", "The moments are held in their order, which a real crystal may have lost at 300 K. Another order, even of nearly the same energy, can halve or double a heavy mass.", "In reality an actinide's 5f bands are much changed by spin–orbit coupling and by correlation, which are left out, so the figures for any edge that is made of them are only a rough guide.", "Coordinates of k are in the reciprocal axes of the conventional cell.", "The remaining notes are on the crystal's structure and ground state.", "A partly filled 5f shell has several states in r²SCAN, and a calculation can end in one that is up to 0.1 eV per atom above the lowest, with another gap and another ranking of the magnetic orders.", "The ground state's moments on neptunium are the spins alone, without the orbital moments that spin–orbit coupling brings. The real moments on neptunium, and their order, may be quite different, or they may vanish.", "r²SCAN puts the filled 5f levels of neptunium too high and the empty ones too low, so the real gap may be much wider than r²SCAN's, as it was by 1.5 to 2 eV in our tests of three dioxides.", "r²SCAN+rVV10 can choose the wrong magnetic order, or give one to a crystal that really has none."], "caution": "Some of these results are doubtful; see the notes after them.", "values": {"electron_mass_mₑ": 11, "electron_masses_by_direction_mₑ": {"in the ab plane": 9.5, "along c": 20}, "electron_density_of_states_mass_mₑ": 6.6, "effective_density_of_conduction_states_at_300_K_per_cm3": 4.3e+20, "conduction_bottom_at": "zone-boundary point k = (0.5, 0.5, 0)", "distance_to_the_next_conduction_band_of_its_spin_eV": 0.0, "distance_to_the_conduction_bottom_of_the_other_spin_eV": 0.73, "hole_mass_mₑ": 3.3, "hole_masses_by_direction_mₑ": {"in the ab plane": 3.7, "along c": 2.7}, "hole_density_of_states_mass_mₑ": 2.8, "effective_density_of_valence_states_at_300_K_per_cm3": 1.2e+20, "valence_top_at": "near k = (0.23, 0.55, 0)", "distance_to_the_next_valence_band_of_its_spin_eV": 0.18, "distance_to_the_valence_top_of_the_other_spin_eV": 0.3}, "structure": {"cell": {"a": 9.21, "c": 4.462}, "sites": [["Np", "2a", 0, 0, 0], ["Br", "8h", 0.0749, 0.2755, 0], ["F", "2b", 0, 0, 0.5]], "relaxed_in": "r²SCAN+rVV10", "starting_structure": "a calculated one from the Alexandria database"}, "ground_state": {"method": "r²SCAN+rVV10", "program": "dft", "energy_above_hull_meV_per_atom": 63, "magnetic_order": "ferromagnetic", "kind_of_order_is_decided_in_this_method": false}, "notes_on_the_results": {"notes": ["The gap of these bands, 0.92 eV, is well under HSE06's, 1.67, so their edges may be other states than the real ones, or have other shapes.", "The remaining notes are on the crystal's structure and ground state.", "The magnetic order is undecided, since an order that lay near or below parallel spins in rougher runs has no final run on this structure.", "A distortion to a lower symmetry shifts atoms by up to 0.02 Å, which is averaged out in the structure that is given."], "on_the_method": {"known_error": "We have no test on magnets or on bands as narrow as its electrons' and holes', whose masses depend strongly on the functional, and whose real carriers often hop as small polarons."}}, "run_times": {"this_property": ["r²SCAN+rVV10 single point with band energies, 6 runs (6 atoms, 196 k-points, spin-polarised): from 37 s (bands at 164 k-points) to 68 s (bands at 320 k-points) on 16 vCPUs, summing to 5.5 min.", "BoltzTraP2, band interpolation and Boltzmann transport (6 atoms, 8 bands, 680 irreducible k-points): 19 s on 4 vCPUs (AMD EPYC).", "Together these used 89 vCPU-minutes."]}}